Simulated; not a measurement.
{"formula": "Rb6O(PO4)Cl", "space_group": "F-43m", "property": "spin–orbit splittings at the band edges", "method": {"name": "r²SCAN with spin–orbit coupling", "program": "dft", "known_error": "In our tests on 11 semiconductors with no atom heavier than tellurium, r²SCAN's split-off energies were typically 5% under the measured ones (in Carrier and Wei, arXiv:cond-mat/0403409), while its gaps are usually too narrow, and its spin splittings have had only one test against measurement (Sakano et al., arXiv:1205.3005)."}, "notes": ["The bands, and so the gap, were made self-consistent with spin–orbit coupling, with no atom moved.", "Coordinates of k are in the reciprocal axes of the conventional cell.", "The remaining notes are on the crystal's structure and ground state.", "The gap in r²SCAN is typically 20 to 30% too narrow, by our tests."], "values": {"r²SCAN_gap_without_the_coupling_eV": 2.17, "r²SCAN_gap_with_the_coupling_eV": 2.17, "valence_top_at": "near k = (0.58, 0.58, 0)", "conduction_bottom_at": "Γ", "valence_spin_splitting_meV": 1, "conduction_spin_splitting_meV": 0, "conduction_spin_splitting_coefficient_α_eV_Å": "under 0.05"}, "structure": {"cell": {"a": 10.954}, "sites": [["Rb", "24f", 0.2417, 0, 0], ["P", "4c", 0.25, 0.25, 0.25], ["O", "4a", 0, 0, 0], ["O", "16e", 0.3319, 0.3319, 0.3319], ["Cl", "4d", 0.75, 0.75, 0.75]], "relaxed_in": "r²SCAN", "starting_structure": "a calculated one from the Open Quantum Materials Database"}, "ground_state": {"method": "r²SCAN", "program": "dft", "energy_above_hull_meV_per_atom": 65, "magnetic_order": "none"}, "notes_on_the_results": {"notes": ["Without the coupling, the valence edge at L has three levels within 182 meV. With it, the second pair of levels there lies 2.1 meV lower than the first, and the third 184 meV lower. The closest fit to one threefold level has a split-off energy of 3.1 meV. That doesn't count as a value, since unrelated levels can fit so small an energy by chance.", "Without the coupling, the conduction edge isn't a threefold level that lies clear of the other bands, so it gets no split-off energy.", "Spins at the valence edge: the band's two branches lie within 1 meV of each other. The edge is a valley away from the k-points at which time reversal makes them meet, so it has no linear coefficient.", "Spins at the conduction edge: the band's two branches lie within 1 meV of each other. Near Γ they have no splitting that is linear in k, or one with a coefficient under 0.05 eV Å."]}, "run_times": {"this_property": ["r²SCAN+SOC single point with band energies (13 atoms, 3×3×3 k-mesh, with a search for the band edges over many further k-points): 15 s on 16 vCPUs (Intel Xeon)."]}}